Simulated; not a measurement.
{"material": "Im-3m Fe(100) on Fm-3m ErAs(100)", "family": "joints between two conductors", "design": {"substrate": "ErAs", "film": "Fe", "fit": 1}, "method": "One abrupt interface between two stoichiometric slabs in vacuum, at 0 K, with the film strained to the substrate. Indices are on the axes of each space group's standard setting. Each crystal was relaxed beforehand in r²SCAN+rVV10 in VASP. The learned potential PET-MAD ranked its faces and endings, and with D3 chose the arrangement, and but for magnetic metals and some other magnets set the film's thinning and inner displacements and each slab's far face, which DFT holds as they are. r²SCAN+rVV10 in our DFT code (PAW, 480 eV, dipole correction) relaxed up to 6 Å on each side of the interface, and the same atoms of each slab alone, for up to three pairs of endings. The values are those of the pair with the highest work of separation less the cost of its two cuts, which is the potential's less what the bare slabs gain in DFT.", "check_against_measurements": {"summary": "The works were compared with published values for 30 pairs. The 6 pairs of solid elements, whose values rest on estimated surface energies, were 0.27 J/m² off (root mean square), but the 24 of a metal on a carbide, nitride or boride, mostly measured as liquid drops and then raised by 28% (the median by which the solid metals' calculated surface energies exceed their liquids' measured surface tensions), were 1.3 J/m² too high on average, and their differences hardly beat predicting none (1.15 against 1.26 J/m²). The work functions of 41 faces, nearly all of elements, were 0.31 eV off, and 0.11 eV too low on average. Works between other compounds, and the distance, are unchecked. About a fifth of the library was added after this comparison: most of its magnets, ordered alloys and semimetals, every crystal of over 24 atoms, and those with Pr, Nd or a noble gas.", "properties": {"work of separation": {"bar": "missed, with an error in a change of 1.18 J/m², against a bar of 0.45 and 1.44 for predicting no change", "least_change_taken_as_resolved": "1.45 J/m²"}, "contact potential": {"bar": "missed, with an error in a change of 0.41 eV, against a bar of 0.30 and 0.82 for predicting no change", "least_change_taken_as_resolved": "0.45 eV"}}}, "known_limit": "Where our DFT code holds a lanthanide's 4f shell in the core, it uses pslibrary's PAW files with an added f projector. That projector was set by agreement with VASP, so a repeat in VASP isn't wholly independent.", "warnings": ["The 4f electrons of Er are held in the core, as for a trivalent atom, by pslibrary's PAW files with an added f projector that was set by agreement with VASP.", "Nothing tests how far the two crystals would react in time, or whether this interface could be grown. Other faces, endings or oxygen contents can give very different values."], "caution": "Some of these results are doubtful; see the notes after them.", "substrate": {"formula": "ErAs", "space_group": "Fm-3m", "lattice_lengths_A": [5.739, 5.739, 5.739], "face": "(100)", "cells_in_the_ending": 1, "outer_planes_before_relaxing": "ErAs, ErAs at 2.9 Å", "on_the_relaxed_bare_face": "each element's outermost atom lies at a depth of 0.0 Å for As and 0.2 Å for Er", "bare_work_function_eV": 4.09}, "film": {"formula": "Fe", "space_group": "Im-3m", "lattice_lengths_A": [2.855, 2.855, 2.855], "face": "(100)", "cells_in_the_ending": 1, "outer_planes_before_relaxing": "Fe, Fe at 1.4 Å, Fe at 2.9 Å", "note": "The lattice lengths are the unstrained crystal's, and the bare levels the strained film's.", "bare_work_function_eV": 3.82}, "fit": "2 cells of Fe(100) on 1 of ErAs(100), with [011] along [011], in 16.5 Å² and 28 atoms; the film is strained by +0.5% and +0.5% in the plane and −0.5% along its normal", "values": {"work_of_separation_J_per_m2": 2.3, "shortest_distance_across_A": 2.64, "contact_potential_eV": -0.28}, "standard_errors": {}, "definitions": {"work_of_separation_J_per_m2": "The energy to part the interface into two relaxed slabs, with the film still strained.", "shortest_distance_across_A": "The shortest distance between an atom of the substrate and one of the film.", "contact_potential_eV": "The film's work function less the substrate's, on the bare faces that join."}, "search": ["the learned potential PET-MAD, with D3's dispersion, relaxed 32 placings, and has a work of separation of 3.79 J/m² for this one", "ErAs ends, before relaxing and in one cell of its face, in ErAs, ErAs at 2.9 Å", "the potential has no spin, and was given Y in place of Er and Cr in place of Fe", "in the search, ferromagnetic Fe kept its bulk's structure throughout"], "other_endings": [], "bonding": "shortest distance across 2.64 Å (Fe–As, the film's atom first); contacts within 1.17 times their covalent radii and 0.7 Å of both atoms' shortest: Fe–As 24.3 per nm² at 2.64 Å, Fe–Er 30.4 per nm² at 2.98–3.56 Å", "structure": {"cell_A": [[4.058, 0.0, 0.0], [0.0, 4.058, 0.0], [0.0, 0.0, 38.4]], "symbols": "Er As Er As Er As Er As Er As Fe Fe Fe Fe Fe Fe Fe Fe Fe Fe Fe Fe Fe Fe Fe Fe Fe Fe", "substrate_atoms": 10, "positions_from_the_learned_potential_A": [[4.05, 0.0, 6.78], [2.03, 2.03, 6.63], [2.03, 2.03, 9.58], [4.05, 0.0, 9.61], [0.0, 0.0, 12.5], [2.03, 2.03, 12.5], [2.03, 2.03, 15.39], [0.0, 4.06, 15.4], [0.01, 4.05, 18.23], [2.04, 2.02, 18.87], [0.02, 2.03, 31.77], [0.02, 4.05, 30.35], [0.02, 2.03, 28.93], [0.02, 4.05, 27.51], [0.02, 2.03, 26.09], [0.02, 4.05, 24.67], [0.02, 2.03, 23.25], [0.02, 4.05, 21.83], [0.02, 2.03, 20.41], [2.05, 4.05, 31.77], [2.05, 2.03, 30.35], [2.05, 4.05, 28.93], [2.05, 2.03, 27.51], [2.05, 4.05, 26.09], [2.05, 2.03, 24.67], [2.05, 4.05, 23.25], [2.05, 2.03, 21.83], [2.05, 4.05, 20.41]], "relaxed_positions_A": [[4.05, 0.0, 6.78], [2.03, 2.03, 6.63], [2.03, 2.03, 9.58], [4.05, 0.0, 9.61], [0.0, 0.0, 12.5], [2.03, 2.03, 12.5], [2.03, 2.03, 15.36], [0.0, 4.06, 15.41], [0.01, 4.05, 18.22], [2.04, 2.03, 18.71], [0.02, 2.03, 31.74], [0.02, 4.05, 30.32], [0.02, 2.03, 28.9], [0.02, 4.05, 27.48], [0.02, 2.03, 26.06], [0.02, 4.05, 24.65], [0.02, 2.03, 23.21], [0.02, 4.05, 21.78], [0.01, 2.02, 20.4], [2.05, 4.05, 31.74], [2.05, 2.03, 30.32], [2.05, 4.05, 28.9], [2.05, 2.03, 27.48], [2.05, 4.05, 26.06], [2.05, 2.03, 24.65], [2.04, 4.05, 23.21], [2.04, 2.03, 21.82], [2.04, 4.05, 20.4]], "largest_force_eV_per_A": 0.049}, "notes_on_the_results": {"warnings": ["ErAs has few states at its Fermi level, which its faces, strain or doping can therefore move, and it's calculated without spin–orbit coupling."]}, "run_times": ["structure search with the learned potential PET-MAD and D3 (28 atoms): 46 s on 16 vCPUs (Intel Xeon).", "r²SCAN+rVV10 relaxation of a slab in our DFT code, 3 runs (10 to 28 atoms): 33 to 107 s each on 16 vCPUs (Intel Xeon).", "r²SCAN+rVV10 single point of a slab in our DFT code, 3 runs (10 to 28 atoms): 53 to 432 s each on 16 vCPUs (Intel Xeon)."]}